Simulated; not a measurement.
{"material": "amorphous AlScO₃ on 4H-SiC", "family": "amorphous insulators on GaN and silicon carbide", "design": {"channel": "4H-SiC", "host": "Al", "guest": "Sc", "share": 0.5, "nitrogen": 0}, "what": "one cell of amorphous AlScO₃", "formula": "Al23Sc23O69", "method": "Quenched from the melt with the learned potential PET-MAD, which also gave the vibrations, and relaxed with its cell in r²SCAN (our DFT code). The gap with vibrations is from one snapshot, so its difference from the gap at rest is noisy. A gap is at Γ. It passes over one filled level for every 20 anions, and up to as many empty ones that are spread over fewer than ten atoms. The number of empty levels that are passed over is 3 in r²SCAN, 0 in HSE06, and in dielectric-dependent PBE0 0 at rest and 0 in the snapshot. So those four gaps may not all end on the same level. With no empty level passed over in each, and the same filled ones, the gaps would be 4.33, 5.62, 6.76 and 6.65 eV. Our DFT code is version 0.2.0, and VASP is version 6.6.1, in our patched build r10. PET-MAD gives forces in two ways, as the gradient of its energy and by a quicker direct prediction, which needn't agree with it. This cell was quenched with the gradient, and the glasses in the method's own check against measurements with the direct forces. The optical permittivity is from r²SCAN in VASP.", "check_against_measurements": {"summary": "Barriers for holes were compared with 18 photoemission values from three groups, mostly of simple oxides on GaN. A change of insulator within one group's values was 0.63 eV off, against 1.03 eV for predicting no change, but among the metal oxides alone it was hardly better than predicting no change. Barriers for electrons failed the same check (1.6 eV off, no better than no change), and oxynitrides, the interface's own dipole and the other properties are unchecked.", "properties": {"barrier for holes": {"bar": "missed, with an error in a change of 0.63 eV, where 0.5 was allowed and predicting no change gives 1.03", "least_change_taken_as_resolved": "0.65 eV"}}, "failed": {"barrier for electrons": "an error in a change of 1.63 eV, against a bar of 0.50 and 1.60 for predicting no change"}}, "known_limit": "Against 12 measured cases on GaN and SiC, ten of this method's conduction edges were within about 0.8 eV, as often high as low. MgO's was about 3 eV too low, and that of an oxide of Al and Ti 1.5 eV too high. So a change in the barrier for electrons between insulators was no better than predicting none.", "caveats": ["By our own rule, a cell is partly crystallised if its cations' strongest Bragg peak is over half a perfect crystal's. Glassy ones have 0.15 to 0.4 of it, and some lie between.", "The hybrid's gaps of these glasses can miss those of real films by about 2 eV either way. Silica's is 9.9 eV against a measured 8.9 (Afanas'ev and Stesmans, 2000), and MgO's barriers on GaN are 2.3 eV for holes and 0.1 for electrons, against a measured 1.2 and 2.8 (Supardan and colleagues, 2019)."], "quench_ps": 14.1, "partly_crystallised": false, "density_g_cm3": 3.381, "optical_permittivity_zz": 3.487, "gap_ev": {"r2scan": 4.703, "hse06": 5.621, "dielectric_dependent_pbe0": 6.764, "dielectric_dependent_pbe0_with_vibrations": 6.654}, "cations": {"Al": {"anions_around": 4.304, "median_bond_angstrom": 1.788}, "Sc": {"anions_around": 6.043, "median_bond_angstrom": 2.123}}, "largest_force_left_ev_angstrom": 0.058, "structure_from_learned_potential": {"lattice_angstrom": [[11.08, 0.0, 0.0], [0.0, 11.08, 0.0], [0.0, 0.0, 11.08]], "sites_fractional": [["O", 0.9495, 0.2315, 0.6068], ["Sc", 0.7622, 0.1742, 0.497], ["Sc", 0.057, 0.1276, 0.4917], ["O", 0.5684, 0.2136, 0.1445], ["O", 0.6096, 0.2376, 0.6038], ["O", 0.2603, 0.9469, 0.5048], ["O", 0.7115, 0.5835, 0.5746], ["Al", 0.7988, 0.6814, 0.6663], ["O", 0.2804, 0.3896, 0.295], ["O", 0.5921, 0.1121, 0.8759], ["O", 0.7919, 0.3664, 0.4865], ["O", 0.269, 0.1899, 0.1206], ["O", 0.6013, 0.716, 0.1205], ["O", 0.9991, 0.8286, 0.8407], ["O", 0.4736, 0.5294, 0.4789], ["Sc", 0.0058, 0.6945, 0.226], ["Sc", 0.5733, 0.9033, 0.4756], ["O", 0.5306, 0.9882, 0.6695], ["O", 0.396, 0.1581, 0.5916], ["Sc", 0.7467, 0.8185, 0.1404], ["Al", 0.5881, 0.2378, 0.9862], ["Al", 0.8314, 0.0962, 0.247], ["Sc", 0.5515, 0.05, 0.2353], ["Sc", 0.253, 0.6082, 0.0655], ["Al", 0.5474, 0.5727, 0.0687], ["O", 0.7692, 0.2379, 0.2842], ["Al", 0.6286, 0.3383, 0.2442], ["Al", 0.4851, 0.9965, 0.9281], ["Al", 0.4976, 0.1836, 0.4654], ["O", 0.3921, 0.628, 0.1873], ["O", 0.0843, 0.3942, 0.772], ["O", 0.1913, 0.2645, 0.5144], ["O", 0.9669, 0.47, 0.95], ["O", 0.5042, 0.8497, 0.8606], ["O", 0.4268, 0.5861, 0.9552], ["Al", 0.1967, 0.8833, 0.1047], ["O", 0.0491, 0.8293, 0.1136], ["O", 0.9812, 0.5134, 0.6209], ["O", 0.7464, 0.4621, 0.2284], ["Sc", 0.1919, 0.5182, 0.6819], ["O", 0.7213, 0.3165, 0.9587], ["Al", 0.5869, 0.8478, 0.7261], ["O", 0.8715, 0.6329, 0.8036], ["O", 0.9426, 0.0739, 0.8473], ["Al", 0.6986, 0.426, 0.845], ["O", 0.7247, 0.9921, 0.1981], ["O", 0.8876, 0.0643, 0.3971], ["O", 0.994, 0.965, 0.584], ["Sc", 0.8904, 0.385, 0.3117], ["Al", 0.1678, 0.3707, 0.4049], ["Al", 0.9571, 0.4936, 0.7946], ["Al", 0.2816, 0.0112, 0.3531], ["O", 0.3121, 0.3806, 0.7087], ["O", 0.1749, 0.6361, 0.8463], ["O", 0.8991, 0.7187, 0.547], ["Sc", 0.9742, 0.9796, 0.0015], ["O", 0.9924, 0.3582, 0.1459], ["Al", 0.0818, 0.3789, 0.0101], ["Sc", 0.3593, 0.7302, 0.8521], ["O", 0.5586, 0.3154, 0.3908], ["O", 0.3226, 0.71, 0.4621], ["Sc", 0.607, 0.4254, 0.549], ["Sc", 0.8202, 0.4793, 0.0612], ["O", 0.1566, 0.0047, 0.0143], ["O", 0.8809, 0.6557, 0.0722], ["Sc", 0.3141, 0.5682, 0.339], ["Al", 0.8944, 0.7355, 0.9298], ["O", 0.729, 0.8326, 0.4676], ["O", 0.0366, 0.2886, 0.3606], ["O", 0.9337, 0.5615, 0.3717], ["O", 0.1273, 0.7065, 0.6173], ["O", 0.5224, 0.7692, 0.6057], ["Sc", 0.4409, 0.8065, 0.1681], ["O", 0.1407, 0.0803, 0.3343], ["Al", 0.1974, 0.7992, 0.4973], ["O", 0.4516, 0.3147, 0.9523], ["Sc", 0.4257, 0.446, 0.8301], ["O", 0.071, 0.7686, 0.402], ["O", 0.58, 0.4371, 0.7425], ["Sc", 0.7727, 0.6562, 0.4132], ["O", 0.7593, 0.0702, 0.6586], ["O", 0.6752, 0.5385, 0.9615], ["O", 0.3664, 0.6068, 0.7089], ["Sc", 0.3672, 0.3413, 0.13], ["O", 0.6188, 0.0766, 0.4294], ["Sc", 0.8829, 0.958, 0.726], ["O", 0.8491, 0.7758, 0.2868], ["O", 0.1853, 0.1347, 0.709], ["Al", 0.027, 0.6214, 0.4995], ["O", 0.8224, 0.8682, 0.9838], ["Sc", 0.0936, 0.1935, 0.1993], ["O", 0.7415, 0.8175, 0.7305], ["O", 0.527, 0.4391, 0.1581], ["O", 0.297, 0.7874, 0.0234], ["O", 0.2307, 0.4322, 0.0342], ["O", 0.1627, 0.6095, 0.2182], ["Al", 0.6175, 0.1182, 0.7117], ["Al", 0.1248, 0.7672, 0.7674], ["Sc", 0.3237, 0.008, 0.6874], ["Al", 0.2402, 0.1317, 0.974], ["O", 0.165, 0.516, 0.4755], ["Al", 0.4279, 0.6505, 0.5677], ["O", 0.8285, 0.4001, 0.7524], ["O", 0.4071, 0.1074, 0.3499], ["Sc", 0.0377, 0.212, 0.7804], ["O", 0.352, 0.0678, 0.8761], ["O", 0.9517, 0.093, 0.1447], ["O", 0.5192, 0.877, 0.3112], ["Sc", 0.9091, 0.8801, 0.4417], ["Al", 0.8927, 0.3798, 0.6058], ["O", 0.2573, 0.854, 0.7556], ["O", 0.113, 0.2319, 0.9505], ["Al", 0.2779, 0.2473, 0.6391], ["O", 0.2827, 0.9011, 0.2366], ["O", 0.4907, 0.9691, 0.0818]]}, "structure_after_r2scan": {"lattice_angstrom": [[11.196, -0.049, 0.06], [-0.049, 11.257, -0.058], [0.06, -0.058, 10.752]], "sites_fractional": [["O", 0.9497, 0.2338, 0.6136], ["Sc", 0.7629, 0.176, 0.5], ["Sc", 0.0519, 0.1277, 0.4861], ["O", 0.5685, 0.2134, 0.146], ["O", 0.6117, 0.2352, 0.6092], ["O", 0.2597, 0.9446, 0.5047], ["O", 0.7108, 0.5845, 0.5694], ["Al", 0.7948, 0.6836, 0.6639], ["O", 0.2774, 0.3881, 0.2924], ["O", 0.5927, 0.1101, 0.8806], ["O", 0.7949, 0.3645, 0.4879], ["O", 0.2774, 0.1893, 0.1184], ["O", 0.6004, 0.7163, 0.1264], ["O", 0.0013, 0.8293, 0.8383], ["O", 0.4737, 0.5285, 0.4753], ["Sc", 0.0096, 0.6938, 0.2235], ["Sc", 0.5803, 0.904, 0.4781], ["O", 0.5333, 0.9856, 0.6694], ["O", 0.3971, 0.1584, 0.597], ["Sc", 0.7455, 0.8195, 0.1406], ["Al", 0.5871, 0.2393, 0.9853], ["Al", 0.8305, 0.0985, 0.244], ["Sc", 0.5534, 0.0506, 0.2365], ["Sc", 0.2512, 0.6065, 0.0547], ["Al", 0.5376, 0.5761, 0.076], ["O", 0.7712, 0.2407, 0.2767], ["Al", 0.6295, 0.3393, 0.2435], ["Al", 0.4854, 0.9962, 0.9301], ["Al", 0.5005, 0.182, 0.4692], ["O", 0.3947, 0.6241, 0.1811], ["O", 0.0761, 0.3944, 0.8021], ["O", 0.189, 0.2622, 0.5176], ["O", 0.9628, 0.4885, 0.9646], ["O", 0.5055, 0.8499, 0.8653], ["O", 0.4264, 0.5876, 0.9503], ["Al", 0.1988, 0.8809, 0.1024], ["O", 0.0526, 0.825, 0.1069], ["O", 0.9899, 0.5077, 0.6273], ["O", 0.7455, 0.4675, 0.2388], ["Sc", 0.1884, 0.5167, 0.687], ["O", 0.7156, 0.3228, 0.9587], ["Al", 0.5882, 0.8474, 0.7281], ["O", 0.8691, 0.6375, 0.8026], ["O", 0.945, 0.0722, 0.8489], ["Al", 0.6905, 0.4295, 0.8439], ["O", 0.7256, 0.9925, 0.1986], ["O", 0.8848, 0.0657, 0.3971], ["O", 0.992, 0.9668, 0.5828], ["Sc", 0.8955, 0.3813, 0.3041], ["Al", 0.1667, 0.3676, 0.4066], ["Al", 0.951, 0.4993, 0.8024], ["Al", 0.2813, 0.0146, 0.3522], ["O", 0.3008, 0.379, 0.7128], ["O", 0.1736, 0.6372, 0.851], ["O", 0.901, 0.7132, 0.545], ["Sc", 0.9784, 0.9782, 0.0032], ["O", 0.0012, 0.3542, 0.1413], ["Al", 0.0819, 0.3837, 0.9908], ["Sc", 0.3648, 0.7317, 0.847], ["O", 0.5606, 0.3129, 0.3936], ["O", 0.3235, 0.7083, 0.4569], ["Sc", 0.6076, 0.4263, 0.5458], ["Sc", 0.8081, 0.4956, 0.0622], ["O", 0.16, 0.0037, 0.0156], ["O", 0.8679, 0.6674, 0.0735], ["Sc", 0.313, 0.5638, 0.3357], ["Al", 0.8939, 0.7416, 0.9283], ["O", 0.7309, 0.8274, 0.4686], ["O", 0.0353, 0.2869, 0.3624], ["O", 0.9399, 0.5585, 0.3676], ["O", 0.129, 0.7051, 0.6153], ["O", 0.5195, 0.7669, 0.6094], ["Sc", 0.4392, 0.8063, 0.1718], ["O", 0.1436, 0.0843, 0.3304], ["Al", 0.1999, 0.7976, 0.4919], ["O", 0.4539, 0.314, 0.9469], ["Sc", 0.421, 0.4461, 0.829], ["O", 0.0724, 0.767, 0.3981], ["O", 0.5749, 0.4401, 0.7379], ["Sc", 0.7786, 0.6475, 0.4043], ["O", 0.7598, 0.0681, 0.6599], ["O", 0.6667, 0.543, 0.9607], ["O", 0.36, 0.603, 0.7051], ["Sc", 0.3662, 0.3416, 0.1257], ["O", 0.6204, 0.0774, 0.4299], ["Sc", 0.8813, 0.9569, 0.7281], ["O", 0.8534, 0.7741, 0.286], ["O", 0.1881, 0.1328, 0.7169], ["Al", 0.0296, 0.6195, 0.5002], ["O", 0.8245, 0.8741, 0.9811], ["Sc", 0.0958, 0.1984, 0.1866], ["O", 0.7402, 0.8178, 0.7311], ["O", 0.528, 0.4376, 0.1588], ["O", 0.2995, 0.7859, 0.0217], ["O", 0.2337, 0.4312, 0.0222], ["O", 0.1652, 0.6096, 0.2141], ["Al", 0.619, 0.1148, 0.7138], ["Al", 0.1277, 0.7663, 0.7689], ["Sc", 0.3226, 0.0064, 0.6867], ["Al", 0.2425, 0.1285, 0.9714], ["O", 0.1657, 0.5131, 0.476], ["Al", 0.4275, 0.6495, 0.5638], ["O", 0.8242, 0.4092, 0.7551], ["O", 0.4088, 0.1065, 0.3522], ["Sc", 0.0382, 0.2072, 0.7845], ["O", 0.3556, 0.0642, 0.8754], ["O", 0.9532, 0.0941, 0.1438], ["O", 0.5178, 0.8801, 0.3147], ["Sc", 0.9065, 0.8772, 0.4405], ["Al", 0.8943, 0.3794, 0.609], ["O", 0.2597, 0.8514, 0.7551], ["O", 0.114, 0.2261, 0.9593], ["Al", 0.2776, 0.2441, 0.6421], ["O", 0.2811, 0.8989, 0.2389], ["O", 0.488, 0.9664, 0.0861]]}, "run_times": ["r²SCAN and HSE06 on the channel's crystal in our DFT code (8 atoms): 8 s on 16 vCPUs (Intel Xeon).", "melt and quench of the insulator on the channel with PET-MAD, 10 runs (285 atoms): 828 to 1,966 s each on 16 vCPUs (AMD EPYC, Intel Xeon).", "r²SCAN relaxation of the stack in our DFT code, 10 runs (381 atoms): 165 to 398 s each on 16 vCPUs (AMD EPYC).", "melt, quench and vibrations of the glass with PET-MAD, on its energy's gradient, 6 runs (115 atoms): 4,262 to 4,514 s each on 4 vCPUs (AMD EPYC).", "r²SCAN relaxation of the glass in our DFT code, 6 runs (115 atoms): 136 to 219 s each on 16 vCPUs (AMD EPYC, Intel Xeon).", "levels of the glass in our DFT code, once with HSE06 and twice with dielectric-dependent PBE0, 6 runs (115 atoms): 196 to 731 s each on 16 vCPUs (AMD EPYC, Intel Xeon)."]}